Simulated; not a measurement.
{"subject": "Segregation of Si in place of Ta to the (10-11) twin boundary of TaN (WC type)", "series": ["Guests in place of Ta at the (10-11) twin boundary of TaN (WC type), in which the guest changes", "Si in place of Ta at the grain boundaries of TaN (WC type), in which the boundary changes"], "method": "Plane-wave PAW r²SCAN, at a cutoff of 510 eV, with no spin–orbit coupling, zero-point energy or entropy. The periodic cell has 256 sites and one guest for every 0.90 nm² of the boundary, 9.7 Å from its images. Its size is fixed, and its second boundary, whose atoms are held, is 15.5 Å away. The learned potential PET-MAD proposed forms at the boundary from 36 starts. r²SCAN relaxed 5 of those forms, mostly the likeliest to be lowest. The perfect crystal, in a cell of 128 sites, was searched likewise. Throughout, the perfect crystal included, the guest replaces one Ta atom. It may prefer another sort of site, which isn't compared here. A guest beside a vacancy wasn't tried, and a large one may lie lower there. Relaxations ran to 0.015 eV/Å, looser than the program's default, on 4 k-points with a Gaussian smearing of 0.25 eV. Each energy is a single point on 21 k-points, at a smearing of 0.15 eV, with a search for lower electronic states, extrapolated to no smearing. In those the program solves a few k-points and interpolates to the rest, which isn't its default, and the search's trials take a coarser mesh. The other cells' meshes are about as dense. The other methods are such single points on r²SCAN's lowest structures, scaled to their own volume of TaN: PBEsol (480 eV, lengths × 0.9954) and RPBE (480 eV, lengths × 1.0098). Neighbours are an element's atoms up to 1.25 times as far as its nearest. A segregation energy is a form's energy less that of the guest's lowest form in the perfect crystal, so a negative one means that the boundary binds it. Whether the guest would dissolve or precipitate isn't tested.", "known_errors": "In our tests on 6 cases in conducting compounds, twice the area moved the lowest segregation energy by 0.03 eV on average (3% of the mean size, and at most 0.05 eV), and the change in the work of separation by 0.02 eV on average (2% of the mean size, and at most 0.03 eV). Harder searches on other potentials found a form over 0.05 eV lower, in the bulk or at the boundary, in 1 of 20 random cases, and on the faces in 1 of 20. The wider cells were of NiAl, RuAl and TiN, the searches were in those, ZrN and TaN, and neither had a silicide or an antisite.", "lab_check": "Too few measurements could be compared to pass or fail our segregation energies in conducting compounds. Against the only one, a loosely measured free energy in NiAl, r²SCAN bound the guest too strongly, by 438% of the measured size.", "clean_boundary": {"method": "r²SCAN", "crystal": "WC type", "disorientation_deg": 82.79, "energy_J_m2": 1.628, "excess_volume_A": 0.28, "work_of_separation_J_m2": 4.86, "roomiest_hole_radius_A": 2.07, "roomiest_hole_radius_in_the_bulk_A": 1.84, "repeat_in_coincidence_cells": 1, "found_by": "A search of 859 trials on interatomic potentials, ranked by the learned PET-MAD, varied the grains' slide, the boundary's number of atoms and its repeat, at the crystal's composition. r²SCAN relaxed the lowest candidates, and this is the lowest of those that ended soundly, or the simplest that ties with it."}, "in_the_perfect_crystal": [{"form": "in place of Ta", "r²SCAN": {"site_without_the_guest": {"neighbours": "6 N at a mean 2.23 Å and 8 Ta at a mean 2.92 Å", "Voronoi_volume_A3": 10.8}, "guest_off_that_site_A": 0.35, "guest_to_neighbours_A": {"N": [2.04, 2.04, 2.04], "Ta": [2.6, 2.91, 2.91, 2.91, 2.91, 2.91, 2.91, 3.19]}, "guest_Voronoi_volume_A3": 11.2, "largest_move_of_the_host_A": 0.12, "guest_Bader_charge_e": 1.27, "guest_Hirshfeld_moment_muB": 0.0}, "PBEsol": {"guest_Hirshfeld_moment_muB": 0.0}, "RPBE": {"guest_Hirshfeld_moment_muB": 0.0}}], "at_the_boundary": [{"form": "in place of Ta, 1.0 Å from the plane", "such_places_per_nm2": 8.86, "r²SCAN": {"site_without_the_guest": {"neighbours": "6 N at a mean 2.26 Å and 8 Ta at a mean 3.01 Å", "Voronoi_volume_A3": 11.6}, "guest_off_that_site_A": 0.44, "guest_to_neighbours_A": {"N": [1.81, 1.81]}, "guest_Voronoi_volume_A3": 11.6, "largest_move_of_the_host_A": 0.22, "guest_Bader_charge_e": 1.42, "guest_Hirshfeld_moment_muB": 0.0, "segregation_energy_eV": -1.33}, "PBEsol": {"guest_Hirshfeld_moment_muB": 0.0}, "RPBE": {"guest_Hirshfeld_moment_muB": 0.0}}, {"form": "in place of Ta, 1.1 Å from the plane (the roomiest site)", "such_places_per_nm2": 8.86, "r²SCAN": {"site_without_the_guest": {"neighbours": "5 N at a mean 2.20 Å and 8 Ta at a mean 3.00 Å", "Voronoi_volume_A3": 11.9}, "guest_off_that_site_A": 0.31, "guest_to_neighbours_A": {"N": [1.87, 2.02, 2.03, 2.21]}, "guest_Voronoi_volume_A3": 11.2, "largest_move_of_the_host_A": 0.22, "guest_Bader_charge_e": 1.68, "guest_Hirshfeld_moment_muB": 0.0, "segregation_energy_eV": -1.1}}, {"form": "in place of Ta, 3.0 Å from the plane", "such_places_per_nm2": 8.86, "r²SCAN": {"site_without_the_guest": {"neighbours": "6 N at a mean 2.22 Å and 8 Ta at a mean 2.93 Å", "Voronoi_volume_A3": 10.8}, "guest_off_that_site_A": 0.42, "guest_to_neighbours_A": {"N": [1.96, 1.96, 2.0], "Ta": [2.57, 2.9, 2.9, 2.91, 2.92, 2.92, 2.92]}, "guest_Voronoi_volume_A3": 11.1, "largest_move_of_the_host_A": 0.13, "guest_Bader_charge_e": 1.47, "guest_Hirshfeld_moment_muB": 0.0, "segregation_energy_eV": -0.04}}, {"form": "in place of Ta, 3.0 Å from the plane (the tightest site)", "such_places_per_nm2": 8.86, "r²SCAN": {"site_without_the_guest": {"neighbours": "6 N at a mean 2.20 Å", "Voronoi_volume_A3": 10.5}, "guest_off_that_site_A": 0.44, "guest_to_neighbours_A": {"N": [1.82, 1.96, 1.96]}, "guest_Voronoi_volume_A3": 10.7, "largest_move_of_the_host_A": 0.12, "guest_Bader_charge_e": 1.73, "guest_Hirshfeld_moment_muB": 0.0, "segregation_energy_eV": -0.02}}], "lowest_form": {"segregation_energy_eV": {"r²SCAN": -1.33, "PBEsol": -1.01, "RPBE": -1.13}, "agreement": "The methods agree on the sign. In r²SCAN, PBEsol and RPBE the boundary binds the guest. They span 0.32 eV, or 24% of the largest."}, "cohesion": {"method": "The cell is parted at the weakest cut that was found for the clean boundary (others may be as weak) by 13 Å of vacuum, with a dipole correction, and relaxed. The change in the work of separation is the guest's energy on the faces less that in its lowest form at the boundary (Rice and Wang's measure), so a positive one strengthens it and a negative one embrittles it. This is ideal brittle parting, with no plasticity, and it matters only as far as the guest gathers there. r²SCAN relaxed 3 of the potential's forms on the faces.", "lab_check": "Too few measurements could be compared to pass or fail our changes to cohesion in conducting compounds. r²SCAN had the right sign for 0 of 2 guests that mechanical tests find to strengthen NiAl's boundaries, or for 2 of 2 with the guest left where the cut finds it. No other compound was checked.", "doubts": ["Some of these results are doubtful; see the notes after them."], "with_the_guest_in_its_lowest_form_on_or_just_under_either_face": {"form": "in place of Ta, 0.4 Å beyond the outermost plane of a face that ends in N and Ta", "r²SCAN": {"site_without_the_guest": {"neighbours": "4 N at a mean 2.21 Å and 5 Ta at a mean 2.90 Å"}, "guest_off_that_site_A": 0.83, "guest_to_neighbours_A": {"N": [1.81]}, "largest_move_of_the_host_A": 0.19, "guest_Bader_charge_e": 0.38, "guest_Hirshfeld_moment_muB": 0.06, "change_in_work_function_eV": -0.03}, "PBEsol": {"guest_Hirshfeld_moment_muB": 0.05}, "RPBE": {"guest_Hirshfeld_moment_muB": 0.06}, "change_in_work_of_separation_eV_per_guest": {"PBEsol": -2.6, "RPBE": -2.52}, "at_this_coverage": {"r²SCAN": {"J_m2": -0.47, "percent_of_the_clean_work": -9.6}}}, "with_the_guest_left_where_that_cut_finds_it": {"form": "in place of Ta, in the outermost plane of a face that ends in N and Ta", "r²SCAN": {"site_without_the_guest": {"neighbours": "5 N at a mean 2.21 Å"}, "guest_off_that_site_A": 0.88, "guest_to_neighbours_A": {"N": [1.78, 1.78]}, "largest_move_of_the_host_A": 0.54, "guest_Bader_charge_e": 1.36, "guest_Hirshfeld_moment_muB": 0.0, "change_in_work_function_eV": 0.04, "segregation_energy_eV": -3.85}, "PBEsol": {"guest_Hirshfeld_moment_muB": 0.0}, "RPBE": {"guest_Hirshfeld_moment_muB": 0.0}, "change_in_work_of_separation_eV_per_guest": {"r²SCAN": -2.51, "PBEsol": -1.99, "RPBE": -2.16}, "at_this_coverage": {"r²SCAN": {"J_m2": -0.45, "percent_of_the_clean_work": -9.2}}, "agreement": "The methods agree on the sign. In r²SCAN, PBEsol and RPBE it lowers the work of this parting, which isn't the easiest. They span 0.52 eV, or 21% of the largest."}, "notes_on_the_results": {"doubts": ["In r²SCAN, PBEsol and RPBE, on the faces, the cell without the guest is magnetic, and the guest can change its moments."]}}, "structure": {"about": "The lowest form at the boundary, relaxed in r²SCAN, in Å, from the guest outwards. The boundary is normal to z.", "cell": [[5.873, 7.691, 0.0], [-5.873, 7.691, 0.0], [0.0, 0.0, 31.073]], "atoms": "Si 0.00 0.00 0.00; N 1.43 -1.11 0.05; N -1.43 -1.11 0.05; N 0.00 -0.05 2.44; N 1.52 1.03 -1.82; N -1.52 1.03 -1.82; Ta 0.00 2.06 1.83; Ta 1.45 -1.19 -2.08; Ta -1.45 -1.19 -2.08; N 0.00 2.89 -0.01; Ta 2.88 0.46 -0.15; Ta -2.88 0.46 -0.15; Ta 1.48 -1.69 2.04; Ta -1.48 -1.69 2.04; Ta 0.00 2.62 -2.06; N 0.00 -2.86 -1.75; Ta -1.46 -3.41 -0.13; Ta 1.46 -3.41 -0.13; N 0.00 -0.70 -3.67; N 2.94 0.04 2.33; N -2.94 0.04 2.33; N -2.94 2.74 0.00; N 2.94 2.74 0.00; Ta -2.95 2.20 2.00; Ta 2.95 2.20 1.99; Ta 1.47 0.50 3.90; Ta -1.47 0.50 3.90; Ta 1.47 0.95 -3.99; Ta -1.48 0.95 -3.99; N 2.92 -2.84 -1.74; N -2.93 -2.84 -1.74; Ta 2.94 2.63 -2.09; Ta -2.94 2.63 -2.09; N 4.38 -1.06 0.01; N -4.38 -1.06 0.01; Ta 1.48 4.31 -0.14; Ta -1.48 4.31 -0.14; N 1.47 -3.81 2.34; N -1.47 -3.81 2.34; N 0.00 2.13 4.22; N -1.47 3.87 2.31; N 1.47 3.87 2.31; N 2.94 -0.70 -3.67; N -2.94 -0.70 -3.67; N 1.48 -1.71 4.26; N -1.48 -1.71 4.26; N 4.40 0.98 -1.74; N -4.40 0.98 -1.74; Ta 0.00 -2.90 -3.99; N 0.00 -4.95 0.01; Ta 4.40 -1.20 -2.08; Ta -4.40 -1.20 -2.08; N 1.47 3.15 -3.67; N -1.47 3.15 -3.67; Ta 4.41 -1.66 2.00; Ta -4.41 -1.66 2.00; N 0.00 4.85 -1.74; Ta 0.00 -3.35 3.92; Ta 0.00 -5.06 -2.08; N 2.94 2.15 4.24; N -2.94 2.15 4.24; Ta 2.93 -2.90 -3.98; Ta -2.93 -2.90 -3.98; N 0.00 1.46 -5.58; Ta 0.00 4.32 3.86; Ta 0.00 -5.50 2.01; Ta -4.41 0.50 3.90; Ta 4.41 0.50 3.90; Ta -2.95 -3.35 3.90; Ta 2.95 -3.35 3.90; Ta 0.00 -0.75 -5.90; Ta 0.00 -1.19 5.83; N 1.46 -4.54 -3.67; N -1.47 -4.54 -3.67; Ta 4.41 0.94 -3.99; Ta -4.41 0.94 -3.99; Ta 0.00 4.78 -3.98; N 1.47 -2.39 -5.58; N -1.47 -2.39 -5.58; N 1.47 0.46 6.14; N -1.47 0.46 6.14; N 4.41 -1.71 4.24; N -4.41 -1.71 4.24; N 2.94 1.46 -5.58; N -2.94 1.46 -5.58; Ta 1.46 2.66 5.82; Ta -1.46 2.66 5.82; Ta 2.94 -0.75 -5.90; Ta -2.94 -0.75 -5.90; Ta 2.94 -1.19 5.82; Ta -2.94 -1.19 5.82; Ta 1.47 3.10 -5.90; Ta -1.47 3.10 -5.90; N 0.00 -5.55 4.25; N 0.00 -3.39 6.15; Ta 0.00 -7.25 -0.13; N 0.00 4.30 6.13; N 4.41 0.45 6.14; N -4.41 0.45 6.14; N 2.94 -3.39 6.14; N -2.94 -3.39 6.14; Ta 1.47 -4.59 -5.90; Ta -1.47 -4.59 -5.90; N 1.47 -0.23 -7.49; N -1.47 -0.23 -7.49; Ta 0.00 0.98 7.73; N 1.47 5.30 -5.57; N -1.47 5.30 -5.57; Ta 1.47 -5.03 5.83; Ta -1.47 -5.03 5.83; N 0.00 6.99 -3.67; Ta 0.00 1.41 -7.81; N 0.00 -7.64 2.32; N 0.00 -1.22 8.05; Ta 1.47 -2.44 -7.81; Ta -1.47 -2.44 -7.81; N 0.00 3.61 -7.49; Ta 2.94 0.98 7.73; Ta -2.94 0.98 7.73; N 0.00 -6.23 -5.58; Ta 1.47 -2.87 7.73; Ta -1.47 -2.87 7.73; Ta 2.94 1.41 -7.81; Ta -2.94 1.41 -7.81; N 0.00 -4.08 -7.49; N 1.47 2.62 8.05; N -1.47 2.62 8.05; N 2.94 -1.22 8.05; N -2.94 -1.22 8.05; N 4.40 -0.23 -7.49; N -4.41 -0.23 -7.49; Ta 0.00 6.50 5.82; N 2.94 3.61 -7.49; N -2.94 3.61 -7.49; Ta 0.00 6.94 -5.90; Ta 1.47 4.82 7.73; Ta -1.47 4.82 7.73; Ta 1.47 5.26 -7.80; Ta -1.47 5.26 -7.80; N 0.00 -1.92 -9.40; N 1.47 -5.07 8.05; N -1.47 -5.07 8.05; N 1.47 1.93 -9.40; N -1.47 1.93 -9.40; Ta 1.47 -0.70 9.64; Ta -1.47 -0.70 9.64; Ta 1.47 -0.28 -9.71; Ta -1.47 -0.28 -9.71; N 0.00 0.94 9.96; Ta 0.00 -6.28 -7.81; N 2.94 -1.92 -9.40; N -2.94 -1.92 -9.40; Ta 0.00 3.15 9.64; Ta 0.00 -6.71 7.73; N 0.00 6.47 8.05; Ta 0.00 3.57 -9.71; N 2.94 0.94 9.96; N -2.94 0.94 9.96; N 1.47 -2.90 9.96; N -1.47 -2.90 9.96; Ta 0.00 -4.13 -9.71; Ta 2.94 3.15 9.64; Ta -2.94 3.15 9.64; Ta 4.40 -0.70 9.64; Ta -4.41 -0.70 9.64; Ta 0.00 -4.55 9.64; Ta 4.40 -0.28 -9.71; Ta -4.41 -0.28 -9.71; Ta 2.94 3.57 -9.71; Ta -2.94 3.57 -9.71; N 0.00 5.77 -9.40; N 1.47 -5.77 -9.40; N -1.47 -5.77 -9.40; N 1.47 4.79 9.96; N -1.47 4.79 9.96; N 0.00 0.23 -11.29; N 2.94 0.23 -11.29; N -2.94 0.23 -11.29; Ta 1.47 1.47 11.55; Ta -1.47 1.47 11.55; Ta 0.00 -2.38 11.55; Ta 0.00 -1.97 -11.64; Ta 1.47 1.87 -11.64; Ta -1.47 1.87 -11.64; N 1.47 -3.62 -11.29; N -1.47 -3.62 -11.29; N 1.47 -0.74 11.87; N -1.47 -0.74 11.87; N 0.00 -6.75 9.96; N 1.47 4.08 -11.29; N -1.47 4.08 -11.29; Ta 2.94 -2.38 11.55; Ta -2.94 -2.38 11.55; Ta 2.94 -1.97 -11.64; Ta -2.94 -1.97 -11.64; N 0.00 3.11 11.87; Ta 4.40 1.47 11.55; Ta -4.41 1.47 11.55; Ta 4.40 1.87 -11.64; Ta -4.41 1.87 -11.64; N 2.94 3.11 11.87; N -2.94 3.11 11.87; N 4.40 -0.74 11.87; N -4.41 -0.74 11.87; Ta 0.00 5.31 11.55; N 0.00 -4.58 11.87; Ta 0.00 5.72 -11.64; N 1.47 -1.52 -13.22; N -1.47 -1.52 -13.22; N 0.00 2.33 -13.22; Ta 0.00 -0.22 13.46; N 0.00 -7.46 -11.29; Ta 0.00 0.19 -13.54; N 2.94 2.33 -13.22; N -2.94 2.33 -13.22; Ta 2.94 -0.22 13.46; Ta -2.94 -0.22 13.46; Ta 2.94 0.19 -13.54; Ta -2.94 0.19 -13.54; N 1.47 1.43 13.79; N -1.47 1.43 13.79; N 0.00 -2.42 13.79; N 4.40 -1.52 -13.22; N -4.41 -1.52 -13.22; Ta 1.47 3.63 13.46; Ta -1.47 3.63 13.46; Ta 1.47 -3.66 -13.54; Ta -1.47 -3.66 -13.54; Ta 1.47 -4.07 13.46; Ta -1.47 -4.07 13.46; Ta 1.47 4.04 -13.54; Ta -1.47 4.04 -13.54; N 0.00 -5.36 -13.22; N 2.94 -2.42 13.79; N -2.94 -2.42 13.79; N 4.40 1.43 13.79; N -4.41 1.43 13.79; N 0.00 5.28 13.79; Ta 0.00 7.47 13.46; Ta 0.00 -7.50 -13.54; Ta 0.00 1.97 15.40; N 0.00 -0.33 -15.53; Ta 1.47 -1.87 15.40; Ta -1.47 -1.87 15.40; Ta 2.94 1.97 15.40; Ta -2.94 1.98 15.40; N 2.94 -0.33 -15.53; N -2.94 -0.33 -15.53; N 1.47 3.51 -15.53; N -1.47 3.51 -15.53; Ta 4.40 -1.87 15.40; Ta -4.41 -1.87 15.40; N 1.47 -4.18 -15.53; N -1.47 -4.18 -15.53; Ta 0.00 -5.72 15.40; N 0.00 7.36 -15.53"}, "run_times": ["relaxations with the learned potential PET-MAD, which propose the guest's sites, 3 runs (128 to 256 atoms): 59 to 318 s each on 16 vCPUs (AMD EPYC, Intel Xeon).", "r²SCAN relaxation, 3 runs (128 atoms): 194 to 588 s each on 8 vCPUs (AMD EPYC, Intel Xeon).", "r²SCAN single point, with a search for lower electronic states, in the DFT code (128 atoms): 44 s on one H200.", "r²SCAN single point, with a search for lower electronic states, in the DFT code (128 atoms): 816 s on 16 vCPUs (AMD EPYC 9755).", "PBEsol stresses of the perfect crystal, for its lattice, in the DFT code (2 atoms): 7 s on 16 vCPUs (AMD EPYC).", "PBEsol single point, with a search for lower electronic states, in the DFT code (128 atoms): 318 s on 16 vCPUs (AMD EPYC).", "PBEsol single point, with a search for lower electronic states, in the DFT code (128 atoms): 30 s on one H200.", "RPBE stresses of the perfect crystal, for its lattice, in the DFT code (2 atoms): 10 s on 16 vCPUs (AMD EPYC).", "RPBE single point, with a search for lower electronic states, in the DFT code (128 atoms): 279 s on 16 vCPUs (AMD EPYC).", "RPBE single point, with a search for lower electronic states, in the DFT code (128 atoms): 25 s on one H200.", "r²SCAN relaxation, 6 runs (256 atoms): 509 to 1,548 s each on 16 vCPUs (AMD EPYC, Intel Xeon).", "r²SCAN relaxation, 9 runs (256 atoms): 20 to 190 s each on one H100.", "r²SCAN single point, with a search for lower electronic states, in the DFT code (256 atoms): 4,466 s on 32 vCPUs (Intel Xeon).", "r²SCAN single point, with a search for lower electronic states, in the DFT code, 9 runs (256 atoms): 75 to 648 s each on one H100.", "PBEsol single point, with a search for lower electronic states, in the DFT code, 5 runs (256 atoms): 49 to 197 s each on one H100.", "RPBE single point, with a search for lower electronic states, in the DFT code, 5 runs (256 atoms): 47 to 252 s each on one H100.", "r²SCAN relaxation (256 atoms): 152 s on one H200."]}